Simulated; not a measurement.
{"formula": "Nb2Se", "space_group": "C2/m", "property": "lattice thermal conductivity", "of": {"temperature_K": 600}, "method": {"name": "the phonons' Boltzmann equation with three-phonon, four-phonon and isotope scattering but none by electrons, and wave-like tunnelling between branches, on forces from r²SCAN", "program": "The DFT code, phono3py 4.13 and FourPhonon 1.3, with our own scripts for the force constants", "known_error": "In our test on six metals, against the lattice's part in published calculations that have the electrons' scattering, three came within 15% and three were about 2 to 4 times too high, and four carbides and nitrides that we checked for their high values were 4 to 9 times too high."}, "notes": ["The conductivity is a mean over directions, for the perfect lattice as it is at 0 K, whether or not that survives to this temperature.", "The force constants were fitted to the forces in 118 randomly displaced supercells, without the long-range forces of Born charges, which need a gap.", "In r²SCAN the crystal has no gap, or one of under 0.1 eV. Heat that electrons carry, which is most of a good metal's, is left out, and so is their scattering of phonons. In our test, InAs, InSb and black phosphorus, whose calculated gaps are under 0.1 eV, came within 13% of their measured conductivities. Cu, TiC and θ-TaN came within 15% of the lattice's part in published calculations that have that scattering, but W was 4 times as high. Al was about 2 to 3.5 times as high as published even without it. TiN, HfN, TaC and NbC, which were checked for their high values, were 4 to 9 times as high as published lattice parts.", "The strongest bonds set the cubic forces' share, which says little of a loosely held atom.", "The carriers' medians are weighted by the heat that each mode carries, and that of the free path needn't be the product of the other two. These medians follow whichever modes still carry the heat, so more scattering can raise them.", "The carriers' speed along a direction is only its part that way, and the figures that name no direction are of the mean.", "Branches are counted from the lowest at each wavevector.", "The phonons' mesh has 510 wavevectors, and a listed mode's share of the heat is that of all its equivalent wavevectors together. The modes nearest Γ also stand for the longer waves that the mesh misses, so their shares, and those of the lowest frequencies, depend on the mesh.", "Tunnelling between branches is in the conductivity, and is left out of the shares of the heat and of the medians. Tunnelling isn't calculated again for any figure in grains, with one isotope or without four-phonon scattering.", "The grains' walls are taken to scatter every phonon.", "The heat capacity and the diffusivity too are the vibrations' alone.", "The supercells' electrons are smeared by 0.2 eV, which weakens any anomaly that comes from the Fermi surface.", "Wavevectors q are in the reciprocal axes of the conventional cell."], "values": {"conductivity_W_per_m_K": 3.4, "conductivity_by_axis_W_per_m_K": {"a": 2.5, "b": 5.4, "c": 2.5}, "principal_conductivities_W_per_m_K": [2.3, 2.6, 5.4], "isotopically_pure_conductivity_W_per_m_K": 3.5, "conductivity_in_100_nm_grains_W_per_m_K": 2.8, "lattice_thermal_diffusivity_mm2_per_s": 1.6, "isochoric_heat_capacity_MJ_per_m3_K": 2.17, "heat_carriers": {"median_free_path_nm": 13, "median_speed_km_per_s": 2.6, "median_lifetime_ps": 5.3, "percent_of_heat_capacity_that_carries_half_the_heat": 2.1}, "heat_carriers_along_the_best_direction": {"median_speed_km_per_s": 1.9, "median_lifetime_ps": 4.7, "percent_of_heat_capacity_that_carries_half_the_heat": 2.4}, "heat_carriers_along_the_worst_direction": {"median_speed_km_per_s": 1.7, "median_lifetime_ps": 7.3, "percent_of_heat_capacity_that_carries_half_the_heat": 0.64}, "frequency_below_which_heat_is_carried_cm-1": {"50%": 70, "90%": 147}, "percent_of_heat_by_frequency_cm-1": {"0 to 20": 4, "20 to 40": 20, "40 to 60": 20, "60 to 80": 16, "80 to 100": 13, "100 to 120": 10, "120 to 140": 7, "140 to 160": 4, "160 to 180": 4, "over 180": 4}, "percent_of_heat_by_branch": {"1": 19, "2": 23, "3": 22, "4": 7, "5": 6, "6": 3, "7 to 36": 20}, "modes_that_carry_the_most_heat": [{"branch": 3, "at": "q = (0, 1/17, 0)", "equivalent_wavevectors": 2, "frequency_cm-1": 31, "speed_km_per_s": 5.4, "lifetime_ps": 27, "percent_of_heat": 2.4}, {"branch": 3, "at": "q = (0, 0, 1/5)", "equivalent_wavevectors": 2, "frequency_cm-1": 37, "speed_km_per_s": 5.0, "lifetime_ps": 20, "percent_of_heat": 2.2}, {"branch": 3, "at": "q = (0, 1/17, 1/5)", "equivalent_wavevectors": 4, "frequency_cm-1": 47, "speed_km_per_s": 4.9, "lifetime_ps": 12, "percent_of_heat": 2.0}, {"branch": 3, "at": "q = (1/3, 1/17, 0)", "equivalent_wavevectors": 4, "frequency_cm-1": 49, "speed_km_per_s": 4.7, "lifetime_ps": 11, "percent_of_heat": 1.9}, {"branch": 3, "at": "q = (1/3, 0, 0)", "equivalent_wavevectors": 2, "frequency_cm-1": 39, "speed_km_per_s": 4.8, "lifetime_ps": 15, "percent_of_heat": 1.7}, {"branch": 2, "at": "q = (0, 1/17, 1/5)", "equivalent_wavevectors": 4, "frequency_cm-1": 27, "speed_km_per_s": 2.9, "lifetime_ps": 25, "percent_of_heat": 1.5}, {"branch": 2, "at": "q = (0, 0, 1/5)", "equivalent_wavevectors": 2, "frequency_cm-1": 21, "speed_km_per_s": 2.8, "lifetime_ps": 42, "percent_of_heat": 1.5}, {"branch": 2, "at": "q = (0, 1/17, 0)", "equivalent_wavevectors": 2, "frequency_cm-1": 17, "speed_km_per_s": 3.0, "lifetime_ps": 44, "percent_of_heat": 1.3}], "heat_capacity_weighted_anharmonic_linewidth_percent_of_frequency": 1.2, "cubic_forces_at_classical_thermal_displacements_percent_of_harmonic": 22, "four_phonon_percent_of_heat_carrying_phonons_scattering": 8, "tunnelling_percent_of_conductivity": 5}, "structure": {"cell": {"a": 14.044, "b": 3.434, "c": 9.35, "beta": 92.42}, "sites": [["Nb", "4i", 0.0849, 0, 0.3978], ["Nb", "4i", 0.2172, 0, 0.1221], ["Nb", "4i", 0.2565, 0, 0.6229], ["Nb", "4i", 0.4141, 0, 0.3546], ["Se", "4i", 0.1401, 0, 0.8594], ["Se", "4i", 0.4235, 0, 0.8148]], "relaxed_in": "r²SCAN", "starting_structure": "a measured one from the Crystallography Open Database"}, "ground_state": {"method": "r²SCAN", "program": "dft", "energy_above_hull_meV_per_atom": 0, "magnetic_order": "none"}, "notes_on_the_results": {"notes": ["The direction of the lowest principal value lies 42° from the normal to b and c.", "The conductivity would be 12% higher without four-phonon scattering, and 2% lower in the relaxation-time approximation.", "Our own correction for the longest sound waves, which phono3py's mesh samples poorly, gives 10% of the conductivity.", "A separate calculation of its harmonic spectrum, by frozen waves, found no imaginary mode at its own wavevectors."]}, "run_times": {"this_property": ["Drawing of randomly displaced supercells: 2 s on 4 vCPUs (AMD EPYC).", "r²SCAN single point, 122 runs: from 20 s (36 atoms, 28 k-points) to 82 s (60 atoms, 40 k-points) on 16 vCPUs, summing to 86 min.", "phono3py and FourPhonon, phonon Boltzmann transport with three-phonon scattering and randomly sampled four-phonon processes, after a fit of force constants to given forces (12 atoms, 510 three-phonon q-points): 3.9 min on 16 vCPUs (AMD EPYC).", "Together these used 24 vCPU-hours."]}}